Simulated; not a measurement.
{"formula": "TiTaCr", "space_group": "Imma", "property": "magnetic ground state among collinear orders", "method": {"name": "r²SCAN", "program": "dft", "known_error": "On metals of V to Ni other than oxides and halides in our tests, it told rightly whether a magnet has a net moment or is an antiferromagnet in 82 of 96, made strong magnets' net moments 14% too large on average, and gave moments to 13 of 22 that have no magnetic order. Its competing phases and elements may have used any of our builds. Put on one zero, their energies agreed within 0.13 meV per atom in nine of ten, but about one magnetic run in fifty ended in another state."}, "notes": ["The moments are spins alone, and a site's is that within a sphere whose radius is about 0.4 of its atom's shortest bond.", "The values with spin–orbit coupling rest on a further run, with no atom moved and the spins started along c. All the others leave it out.", "r²SCAN puts the magnetic metals Cr, Fe and Co too low in energy beside many of their compounds, so one that has been made can seem unstable, most of all where that element is among its competing phases.", "Plain r²SCAN's moments in the antiferromagnetic metals that we tested were about right where the measured ones are large, but 1 to 2 μB too high where those are about 2 μB or less. Plain r²SCAN also gives moments, small or large, to many metals that have no magnetic order."], "caution": "Some of these results are doubtful; see the notes after them.", "values": {"magnetic_order": "antiferromagnetic", "kind_of_order_is_decided_in_this_method": true, "net_moment_μB_per_formula_unit": 0.0, "site_moments_μB": {"Cr": [1.55, -1.55]}, "with_spin_orbit": {"sizes_of_spin_moments_μB": {"Cr": 1.55}}, "without_it_on_the_same_k_points": {"sizes_of_spin_moments_μB": {"Cr": 1.58}}, "list_of_orders": [{"order": "the ground state's order (spins opposed in all of the Cr–Cr pairs at 2.47 Å and all at 4.47 Å)", "energy_meV_per_magnetic_atom": -34}, {"order": "spins opposed in all of the Cr–Cr pairs at 2.47 Å and 3/4 at 4.47 Å (1.2 μB on Cr)", "energy_meV_per_magnetic_atom": -22}, {"order": "spins opposed in all of the Cr–Cr pairs at 2.47 Å and half at 4.47 Å (1.1 μB on Cr)", "energy_meV_per_magnetic_atom": -12.8}, {"order": "spins opposed in all of the Cr–Cr pairs at 2.47 Å and none at 4.47 Å (1.1 μB on Cr)", "energy_meV_per_magnetic_atom": -8.0}, {"order": "no moments", "energy_meV_per_magnetic_atom": 0}]}, "structure": {"cell": {"a": 4.992, "b": 5.529, "c": 7.092}, "sites": [["Ti", "4e", 0, 0.25, 0.6241], ["Ta", "4a", 0, 0, 0], ["Cr", "4c", 0.25, 0.25, 0.25]], "relaxed_in": "r²SCAN", "starting_structure": "a guess, made by putting other elements into a structure that a learned potential had relaxed, and scaling its cell"}, "ground_state": {"method": "r²SCAN", "program": "dft", "energy_above_hull_meV_per_atom": 186}, "notes_on_the_results": {"notes": ["By their coarse meshes of k-points, the list's energies can be several meV off.", "Spins are opposed in all of the Cr–Cr pairs at 2.50 Å. The spins form alternating (101) layers, 2.0 Å apart.", "This is the lowest state found from 17 collinear starts. The list's distances and energies, per Cr, are from rougher runs with fewer k-points, on the structure relaxed from parallel spins. With the two compared states relaxed and with the full k-points, this state lies 40 meV per Cr below the state without moments."]}}